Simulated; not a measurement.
{"formula": "Ca2Mg3Cu", "space_group": "P6_3/mmc", "property": "electric field gradients and quadrupole couplings", "method": {"name": "r²SCAN", "program": "dft", "known_error": "In our tests on 74 crystals, 83 quadrupole couplings of various elements lay typically 10% from the measured ones, and within 25% four times in five, though small ones can be far off."}, "caution": "Some of these results are doubtful; see the notes after them.", "values": {"sites": null}, "structure": {"cell": {"a": 6.058, "c": 9.429}, "sites": [["Ca", "4f", "1/3", "2/3", 0.0574], ["Mg", "6h", 0.8387, 0.6774, 0.25], ["Cu", "2a", 0, 0, 0]], "relaxed_in": "r²SCAN", "starting_structure": "a calculated one from the Alexandria database"}, "ground_state": {"method": "r²SCAN", "program": "dft", "energy_above_hull_meV_per_atom": 56, "magnetic_order": "none"}, "notes_on_the_results": {"notes": ["The gradients are for atoms at rest. Vzz is the tensor's principal value of largest size, in 10²¹ V/m², and η its asymmetry. C_Q is the size of eQVzz/h, for ⁶³Cu, which has spin 3/2 and Q = −220 mb (Stone, IAEA, INDC(NDS)-0833, 2021). None is given as a value, since a gradient at Cu didn't settle.", "The gradient at Cu didn't settle, since its Vzz of about −0.09 changes by 0.26 on a coarser mesh of k-points.", "Vzz at other sites: Ca +0.46, Mg −0.25. Vzz at Ca is unsure, since it changes much with the k-points.", "At another element's site that isn't called unsure, a coarser mesh of k-points may change the gradient by up to a quarter, or by 0.04 × 10²¹ V/m² where it is small."]}, "run_times": {"this_property": ["r²SCAN single point with electric field gradients (12 atoms, 847 k-points): 9 s on 16 vCPUs (AMD EPYC).", "r²SCAN single point with electric field gradients (12 atoms, 384 k-points): 19 s on 4 vCPUs (AMD EPYC).", "Together these used 3.7 vCPU-minutes."]}}